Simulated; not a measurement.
{"formula": "RaSr2CoO5", "space_group": "I4/mcm", "property": "band gap", "method": {"name": "HSE06, without phonons or spin–orbit coupling, but for the values that name the coupling", "program": "dft", "known_error": "In our tests on 44 magnetic insulators of 3d metals, HSE06 missed the measured gap, mostly an edge of absorption, by 0.7 eV on average, and was usually too wide."}, "notes": ["Whether the gap is direct is judged in the zone of the magnetic cell, which is twice as large as the crystal's primitive cell and folds its bands.", "HSE06 can hold up moments and open a false gap in a compound that is really a metal, as many with one d electron or a mixed valence are.", "That is with the moments along c, and is only an estimate, since a magnet's band edges may be other states in the two methods.", "The remaining notes are on the crystal's structure and ground state.", "One compound that might be among its lowest competing phases, Ra₈Co₇O₂₁ (structure by analogy, space group Fdd2, with 72 atoms in its primitive cell), went uncalculated, so the energy above the hull may be too low.", "Nearly all the compounds of Ra from which the hull is built are copies of like elements' compounds, so a missing competing phase is likelier than usual.", "r²SCAN+U can choose the wrong magnetic order, or give one to a crystal that really has none."], "values": {"band_gap_eV": 1.55, "gap_type": "direct", "least_direct_gap_eV": 1.55, "band_gap_with_spin_orbit_eV": 1.52, "sizes_of_the_largest_moments_within_atomic_spheres_μB": {"Co": 3.04, "O": 0.37}}, "structure": {"cell": {"a": 7.063, "c": 11.398}, "sites": [["Ra", "4a", 0, 0, 0.25], ["Sr", "8h", 0.1782, 0.6782, 0], ["Co", "4b", 0, 0.5, 0.25], ["O", "4c", 0, 0, 0], ["O", "16l", 0.1374, 0.6374, 0.3515]], "relaxed_in": "r²SCAN+U (U = 2.3 eV on Co)", "starting_structure": "a guess, made by putting other elements into another crystal's structure, with its cell estimated from like compounds, by learned potentials and a fit to DFT's volumes"}, "ground_state": {"method": "r²SCAN+U", "program": "dft", "energy_above_hull_meV_per_atom": 0, "band_gap_eV": 0.48, "band_gap_with_spin_orbit_eV": 0.46, "magnetic_order": "antiferromagnetic"}, "notes_on_the_results": {"notes": ["The gap with spin–orbit coupling is HSE06's, less the 0.03 eV that the coupling takes from the gap in r²SCAN+U on this structure."]}, "run_times": {"this_property": ["HSE06 single point (36 atoms, 8 k-points, spin-polarised): 37 s on 32 vCPUs (Intel Xeon)."]}}